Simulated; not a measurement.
{"formula": "Li5WO5", "space_group": "C2/m", "property": "band gap", "method": {"name": "HSE06, without phonons or spin–orbit coupling", "program": "dft", "known_error": "In our one test on a magnet of a 4d or 5d metal HSE06's gap was about 2 eV wider than the measured one, and in 44 magnetic insulators of 3d metals it missed by 0.7 eV on average."}, "notes": ["Whether the gap is direct is judged in the zone of the magnetic cell, which is twice as large as the crystal's primitive cell and folds its bands.", "Spin–orbit coupling, which is left out, may change this gap.", "An atomic sphere holds only a third to three quarters of a 4d or 5d ion's spin.", "The remaining notes are on the crystal's structure and ground state.", "The gap in r²SCAN+U may be too narrow, but a U on Mo or W can also open a gap in a crystal that is really a metal.", "The magnetic orders were compared without spin–orbit coupling, which is strong on W, and can change which is lowest.", "r²SCAN+U can choose the wrong magnetic order, or give one to a crystal that really has none.", "A U can give moments to a compound with one d electron that really has none, as it does the metal SrVO₃, and VO₂, whose ions really pair."], "caution": "Some of these results are doubtful; see the notes after them.", "values": {"band_gap_eV": 1.17, "gap_type": "indirect", "least_direct_gap_eV": 1.46, "band_gap_with_spin_orbit_eV": null, "sizes_of_the_largest_moments_within_atomic_spheres_μB": {"W": 0.38}}, "structure": {"cell": {"a": 9.721, "b": 3.995, "c": 5.792, "beta": 110.72}, "sites": [["Li", "2a", 0, 0, 0], ["Li", "4i", 0.2863, 0, 0.1621], ["Li", "4i", 0.3139, 0, 0.6345], ["W", "2c", 0, 0, 0.5], ["O", "2d", 0, 0.5, 0.5], ["O", "4i", 0.1454, 0, 0.3215], ["O", "4i", 0.1567, 0, 0.8132]], "relaxed_in": "r²SCAN+U (U = 3 eV on W)", "starting_structure": "a calculated one, made by putting other elements into a structure from the Materials Project or the Crystallography Open Database and relaxing it with the learned potential PET-OMat"}, "ground_state": {"method": "r²SCAN+U", "program": "dft", "energy_above_hull_meV_per_atom": 43, "band_gap_eV": 1.43, "band_gap_with_spin_orbit_eV": 1.43, "magnetic_order": "antiferromagnetic"}, "notes_on_the_results": {"notes": ["HSE06 can hold up moments and open a false gap in a compound of a 4d or 5d metal that is really a metal, as many ruthenates and molybdates are.", "HSE06 with spin–orbit coupling isn't set up here for magnets. The change that the coupling makes in r²SCAN+U would leave a gap of 1.17 eV, but what it does to this partly filled shell there needn't hold in HSE06.", "The remaining notes are on the crystal's structure and ground state.", "The lowest calculated mixture of competing phases rests on the fitted energy of W, with which that metal's compounds are usually off by 0.1 eV for each of its atoms, and seldom by over 0.3. Alloys and other metal-rich compounds of W are left out in r²SCAN+U, and one of them might lower the mixture.", "Against the structure on which the magnetic orders were first compared, the lowest one's relaxation strains the crystal by up to 2.0% and shifts atoms by up to 0.06 Å."]}, "run_times": {"this_property": ["HSE06 single point with band energies, 2 runs (22 atoms, 48 k-points, bands at 10 k-points, spin-polarised): 71 to 78 s each on 16 vCPUs (Intel Xeon).", "PBEsol+U single point, 2 runs (22 atoms, 12 k-points, spin-polarised): 10 to 12 s each on 4 vCPUs (Intel Xeon).", "PBEsol+U search for the lowest filling of the orbitals (22 atoms, 12 k-points, spin-polarised, light settings): 51 s on 4 vCPUs (Intel Xeon).", "Together these used 45 vCPU-minutes."]}}